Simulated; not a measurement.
{"formula": "HfFe4Ni15", "space_group": "P4/mmm", "property": "plasma frequency and Fermi velocity", "method": {"name": "r²SCAN", "program": "The DFT code and BoltzTraP2 26.3.1", "known_error": "In our tests on 28 metals, its plasma frequencies missed the measured ones by 13% in the median and were mostly too high, most of all in the magnets Fe and FeSn, at 1.7 and 2.6 times the measured."}, "notes": ["BoltzTraP2 interpolated the bands from 588 irreducible k-points. The sums over the Fermi surface are at 300 K, without spin–orbit coupling. The plasma frequency is Drude's, unscreened. All electrons are taken to have one mean free path λ, which isn't calculated. Correlations that make electrons heavier are left out.", "These are the figures of the magnetic order that is given, and can change much with that order.", "The remaining notes are on the crystal's structure and ground state.", "r²SCAN puts the magnetic metals Cr, Fe and Co too low in energy beside many of their compounds, so one that has been made can seem unstable, most of all where that element is among its competing phases.", "r²SCAN can give a metal moments that are too large, or that the real one lacks, and can choose the wrong order."], "caution": "The crystal's structure or ground state is in some doubt; see the notes after the results.", "values": {"plasma_frequency_eV": 3.86, "rms_fermi_velocity_1e5_m_per_s": 3.35, "resistivity_times_mean_free_path_1e-16_ohm_m2": 15.9, "lowest_plasma_frequency_eV": 2.76, "highest_plasma_frequency_eV": 4.3, "resistivity_times_mean_free_path_along_best_axis_1e-16_ohm_m2": 12.6, "resistivity_times_mean_free_path_along_worst_axis_1e-16_ohm_m2": 32.9, "spin_polarisation_of_current_percent": 58}, "structure": {"cell": {"a": 3.561, "c": 17.703}, "sites": [["Hf", "1a", 0, 0, 0], ["Fe", "2g", 0, 0, 0.2071], ["Fe", "2g", 0, 0, 0.4022], ["Ni", "1c", 0.5, 0.5, 0], ["Ni", "2e", 0, 0.5, 0.5], ["Ni", "2h", 0.5, 0.5, 0.206], ["Ni", "2h", 0.5, 0.5, 0.4022], ["Ni", "4i", 0, 0.5, 0.1094], ["Ni", "4i", 0, 0.5, 0.3043]], "relaxed_in": "r²SCAN", "starting_structure": "a calculated one from the Alexandria database"}, "ground_state": {"method": "r²SCAN", "program": "dft", "energy_above_hull_meV_per_atom": 25, "magnetic_order": "ferromagnetic", "kind_of_order_is_decided_in_this_method": false}, "notes_on_the_results": {"notes": ["The plasma frequency is 4.30 eV in the ab plane and 2.76 along c, with a root mean square of 3.86.", "The resistivity times λ is 12.6 × 10⁻¹⁶ Ω m² in the ab plane and 32.9 along c, with a harmonic mean of 15.9.", "The mean plasma frequency is 3.43 eV for the majority spin and 1.76 eV for the minority spin, which add in squares. In these sums the two spins have 0.12 and 0.45 states per eV and atom, with root-mean-square velocities of 6.57 and 1.72 × 10⁵ m/s. With one relaxation time, the current's spin polarisation is 58%, in favour of the majority spin.", "The remaining notes are on the crystal's structure and ground state.", "The magnetic order is undecided, since the lowest states are too close to rank with confidence."]}, "run_times": {"this_property": ["r²SCAN single point with band energies, 13 runs (20 atoms, 968 k-points, spin-polarised): from 52 s (bands at 127 k-points) to 5.9 min (bands at 196 k-points) on 16 vCPUs, summing to 40 min.", "BoltzTraP2, band interpolation and Boltzmann transport, 4 runs (20 atoms): from 31 s (35 bands, 45 irreducible k-points) to 43 s (38 bands, 588 irreducible k-points) on 4 vCPUs (AMD EPYC), summing to 2.4 min.", "Together these used 11 vCPU-hours."]}}